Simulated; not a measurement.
{"formula": "TiGeO4", "space_group": "Cmmm", "property": "vacancy", "of": {"defect": "Ge vacancy", "charge": 0}, "method": {"name": "r²SCAN supercell, relaxed in a fixed cell", "program": "dft", "known_error": "In 25 pure metals the vacancy's energy was 0.3 eV from the measured one on average and up to 1.1 eV off, and five vacancies other than O's in compounds with a gap were 0.2 to 1.1 eV too low; no alloy or metallic compound was checked, and of magnetic compounds only two oxides, whose O vacancies were 0.3 and 0.9 eV too high."}, "notes": ["Those differ slightly, which adds to the error of any difference between the runs, and can by itself fail a check.", "It is in a supercell of 96 atoms that repeats every 10.7 Å.", "In the compound the chemical potential of Ge is at most its element's, and wherever it is lower, the vacancy costs less by as much.", "Only the neutral defect was calculated, though in a crystal with a gap a charged one may cost less.", "The remaining notes are on the crystal's structure and ground state.", "The gap in r²SCAN is typically 20 to 30% too narrow, by our tests."], "caution": "Some of these results are doubtful; see the notes after them.", "structure": {"cell": {"a": 6.384, "b": 6.42, "c": 2.894}, "sites": [["Ti", "2a", 0, 0, 0], ["Ge", "2c", 0.5, 0, 0.5], ["O", "4h", 0.2002, 0, 0.5], ["O", "4i", 0, 0.3098, 0]], "relaxed_in": "r²SCAN", "starting_structure": "a calculated one, made by putting other elements into a structure from the Materials Project or the Crystallography Open Database and relaxing it with the learned potential PET-OMat"}, "values": {"formation_energy_with_its_atom_put_in_its_element_eV": 10.0, "the_same_with_no_atom_moved_eV": 12.83, "element_as": "Ge (space group Fd-3m)", "change_of_net_moment_muB": 2.0}, "ground_state": {"method": "r²SCAN", "program": "dft", "energy_above_hull_meV_per_atom": 15, "magnetic_order": "none"}, "notes_on_the_results": {"notes": ["Relaxing moves the nearest atoms: 6 O by between 0.98 Å inwards and 0.16 Å outwards. That counts only the distance from the site, and the whole move is up to 1.61 Å. The distances that shorten by 0.4 Å or more, to under 3.6 Å, are 1 O–O from 2.89 to 1.21 Å, 1 O–Ti from 3.51 to 2.92 Å, 2 O–Ti from 4.48 to 3.55 Å, 1 Ge–O from 4.51 to 3.10 Å, 2 O–O from 2.69 to 2.28 Å, 1 O–O from 3.79 to 2.63 Å and 4 more, which may include new bonds.", "The crystal's gap in r²SCAN is 1.71 eV, and the vacancy leaves 1.0 empty states in it, about 0.7 eV above the valence band. Further empty levels lie down to about 0.2 eV under the conduction band.", "Many real oxides, nitrides and halides trap a hole on one or two anions beside a cation's vacancy, and a functional without exact exchange tends to spread it. So such a vacancy's empty levels may lie much deeper in the gap, and nothing here shows that it is a shallow acceptor.", "A learned potential (PET-OMat) gave DFT its first guess. It also pushed the atoms around this vacancy to look for other minima, and the lowest that it reached in that way led DFT to the form that counts. Such a search can miss a still lower one. Eight further starting structures for DFT had a new bond or two between the vacancy's anions, or one anion moved into the empty site. Those gave no clearly lower form. Also relaxed: the same site from a starting structure with bonded anions, 0.11 eV higher (its largest move is O's 0.85 Å and its shortest new contact is O–O at 1.20 Å); the same site from the undistorted crystal, 0.28 eV higher (its largest move is O's 0.23 Å); the same site from a starting structure with bonded anions, 0.31 eV higher (its largest move is O's 1.20 Å and its shortest new contact is O–O at 1.21 Å); the same site from a starting structure with an anion in the empty site, 0.37 eV higher; the same site from a starting structure with an anion in the empty site, 0.42 eV higher; the same site from a starting structure with bonded anions, 0.85 eV higher; the same site from a starting structure with bonded anions, 2.13 eV higher; the same site from a starting structure with bonded anions, 3.24 eV higher."]}, "run_times": {"this_property": ["The learned potential PET-OMat, relaxations of a supercell with a vacancy (95 atoms, 1 defect position): 1.7 min on 16 vCPUs (AMD EPYC).", "r²SCAN relaxation in a fixed cell, 17 runs (8 k-points): from 28 s (95 atoms, 9 steps) to 4.7 min (95 atoms, spin-polarised, 16 steps) on 16 vCPUs (AMD EPYC), summing to 20 min.", "r²SCAN single point, 22 runs (95 atoms, spin-polarised): from 26 s to 2.0 min (both of those: 8 k-points) on 16 vCPUs (AMD EPYC), summing to 18 min.", "r²SCAN single point, 2 runs (6 atoms): 4 s (432 k-points) and 5 s (128 k-points) on 4 vCPUs (Intel Xeon).", "r²SCAN single point, 5 runs (95 atoms, 8 k-points, spin-polarised): 2.1 to 2.8 min each on 16 vCPUs (AMD EPYC), summing to 12 min.", "Together these used 14 vCPU-hours.", "Its runs, timed or not, include those on the perfect crystal, but not any shared ones behind its element's energy."]}}